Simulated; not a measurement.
{"formula": "RbFePuS3", "space_group": "P2_1/m", "property": "orbital make-up of the electronic states", "method": {"name": "r²SCAN+rVV10, with Löwdin's projections of the states", "program": "our DFT code", "known_error": "In our tests on 61 crystals, our DFT code and VASP agreed within 0.05 eV on a centre and 1 point on a share nine times in ten, but another choice of orbitals often changes a share by 10 to 60% of itself, and typically moves a centre by 0.1 eV, or by 0.3 for an early metal's d and 0.7 for a metal's p."}, "notes": ["Our DFT code projects the states on free atoms' orbitals, made orthogonal by Löwdin's method, and our own script averages over energy, so counts and shares are approximate.", "A shell's centre is the mean energy of the middle 80% of its filled states, over all its element's atoms, and its marks are the means around their 10% and 90% points. Its count includes its share of the bonds, so a formally empty shell has one too.", "Energies are from the Fermi level, and states are counted down to −12 eV, or −17 for Rb 4p, Pu 6d and S 3p. A shell may have gaps between its marks, so its centre is a mean and needn't be a level. Weight in a distant band can pull a mark far out, and the centre too.", "In reality the 5f states of Pu are much changed by spin–orbit coupling and by correlation, which are left out, so their figures are only a rough guide.", "Densities of states are of both spins, and are converged to about 5%, except beside narrow peaks and in dips. Those at the Fermi level are averaged over about 0.1 eV, so beside a steep edge they take in its tail.", "The empty d shell of Rb isn't projected on, though those of Ca, Sr and Ba are. So the other atoms' figures take in part of that weight, and can read up to about a fifth higher than they would beside one of those three.", "The rest of the states lies in shells that aren't named, such as most elements' outer s, or in no orbital, as between the atoms. Most metals' empty p shells aren't projected on, so their neighbours' counts and shares take in part of that weight.", "The d shell of Pu is wide enough to take in part of the neighbours' states, so its weight in the filled states and at the Fermi level can be too high.", "These states are calculated without spin–orbit coupling, which would split Rb 4p.", "The remaining notes are on the crystal's structure and ground state.", "A partly filled 5f shell has several states in r²SCAN, and a calculation can end in one that is up to 0.1 eV per atom above the lowest, with another gap and another ranking of the magnetic orders.", "r²SCAN puts the filled 5f levels of plutonium too high and the empty ones too low, which can close a gap, and then makes its magnetic order unreliable.", "r²SCAN+rVV10 can give a metal moments that are too large, or that the real one lacks, and can choose the wrong order.", "r²SCAN puts the magnetic metals Cr, Fe and Co too low in energy beside many of their compounds, so this crystal's energy above the hull may be too high."], "caution": "The crystal's structure or ground state is in some doubt; see the notes after the results.", "values": {"filled_shells": {"Rb 4p": {"electrons_per_atom": 6.0, "centre_eV": -11.5, "lower_mark_eV": -11.8, "upper_mark_eV": -11.4}, "Fe 3d": {"electrons_per_atom": 6.4, "centre_eV": -3.52, "lower_mark_eV": -5.4, "upper_mark_eV": -1.0}, "Pu 6d": {"electrons_per_atom": 2.1, "centre_eV": null, "lower_mark_eV": null, "upper_mark_eV": -2.2}, "Pu 5f": {"electrons_per_atom": 5.3, "centre_eV": -0.98, "lower_mark_eV": -2.4, "upper_mark_eV": -0.4}, "S 3p": {"electrons_per_atom": 4.7, "centre_eV": -3.35, "lower_mark_eV": -5.1, "upper_mark_eV": -1.8}}, "states_at_the_fermi_level_per_eV_per_atom": 0.12, "mean_states_per_eV_per_atom_in_ranges_from_the_fermi_level": {"−1.5 to 0 eV": 0.76, "−0.3 to 0 eV": 0.19, "0 to 0.3 eV": 0.25, "0 to 1.5 eV": 0.52}, "shares_at_the_fermi_level_percent": {"Fe 3d": 65, "Pu 5f": 13, "S 3p": 9, "Pu 6d": 6, "the rest": 6}, "states_at_the_fermi_level_per_eV_per_atom_of_its_element": {"Fe 3d": 0.46, "Pu 6d": 0.04, "Pu 5f": 0.095, "S 3p": 0.022}}, "structure": {"cell": {"a": 9.122, "b": 3.982, "c": 9.297, "beta": 107.78}, "sites": [["Rb", "2e", 0.1988, 0.25, 0.2283], ["Fe", "2e", 0.0713, 0.25, 0.5884], ["Pu", "2e", 0.6666, 0.25, 0.1578], ["S", "2e", 0.1214, 0.25, 0.8446], ["S", "2e", 0.5422, 0.25, 0.8468], ["S", "2e", 0.8068, 0.25, 0.4731]], "relaxed_in": "r²SCAN+rVV10", "starting_structure": "a calculated one from the Alexandria database"}, "ground_state": {"method": "r²SCAN+rVV10", "program": "our DFT code", "energy_above_hull_meV_per_atom": 37, "magnetic_order": "ferrimagnetic", "kind_of_order_is_decided_in_this_method": false}, "notes_on_the_results": {"notes": ["Part of Pu 6d lies far down, among the s bands, which pull its lower mark down to −13.1 eV, and can pull its centre too, which comes out at −5.30 eV, so neither is given as a value.", "Within 1.5 eV of the Fermi level the density of states, per eV and atom and averaged over about 0.1 eV, is highest (1.27) at −1.40 eV. It stays above half of that from −1.58 to −0.88 eV, which reaches beyond those 1.5 eV. Within 1.5 eV of the Fermi level it is lowest (0.12) at the Fermi level.", "The remaining notes are on the crystal's structure and ground state.", "The ground state's moments on plutonium are the spins alone, without the orbital moments that spin–orbit coupling brings. The real moments on plutonium, and their order, may be quite different, or they may vanish.", "The magnetic order is undecided, since the lowest states are too close to rank with confidence.", "The ground state's bands, in r²SCAN+rVV10, touch or overlap only slightly, and that functional can close a real gap.", "Spin–orbit coupling takes the ground state's density of states at the Fermi level from 0.12 to 0.15 per eV per atom."]}, "run_times": {"this_property": ["Our DFT code, r²SCAN+rVV10 single point with density of states (12 atoms, 144 k-points, 1,088-point k-mesh for the density of states, spin-polarised): 4.0 min on 16 vCPUs (Intel Xeon)."]}}